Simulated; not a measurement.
{"material": "amorphous Ta₀.₇La₀.₃O₁.₆N₀.₄ on GaN", "family": "amorphous insulators on GaN and silicon carbide", "design": {"channel": "GaN", "host": "Ta", "guest": "La", "share": 0.3, "nitrogen": 0.2}, "what": "one periodic stack of amorphous Ta₀.₇La₀.₃O₁.₆N₀.₄ and GaN(0001), with two interfaces", "formula": "Ga120La10Ta23H18N135O59", "method": "Quenched from the melt with the learned potential PET-MAD, and partly relaxed in r²SCAN with the channel's inner planes held. The barriers use this stack's line-up, HSE06 edges for the channel, and dielectric-dependent PBE0 edges for the vibrating glass. The channel is two mirrored halves, whose backs are capped with hydrogen and face each other across a gap.", "check_against_measurements": {"summary": "Barriers for holes were compared with 18 photoemission values from three groups, mostly of simple oxides on GaN. A change of insulator within one group's values was 0.63 eV off, against 1.03 eV for predicting no change, but among the metal oxides alone it was hardly better than predicting no change. Barriers for electrons failed the same check (1.6 eV off, no better than no change), and oxynitrides, the interface's own dipole and the other properties are unchecked.", "properties": {"barrier for holes": {"bar": "missed, with an error in a change of 0.63 eV, where 0.5 was allowed and predicting no change gives 1.03", "least_change_taken_as_resolved": "0.65 eV"}}, "failed": {"barrier for electrons": "an error in a change of 1.63 eV, against a bar of 0.50 and 1.60 for predicting no change"}}, "known_limit": "Against 12 measured cases on GaN and SiC, ten of this method's conduction edges were within about 0.8 eV, as often high as low. MgO's was about 3 eV too low, and that of an oxide of Al and Ti 1.5 eV too high. So a change in the barrier for electrons between insulators was no better than predicting none.", "caveats": ["By our own rule, a cell is partly crystallised if its cations' strongest Bragg peak is over half a perfect crystal's. Glassy ones have 0.15 to 0.4 of it, and some lie between.", "The hybrid's gaps of these glasses can miss those of real films by about 2 eV either way. Silica's is 9.9 eV against a measured 8.9 (Afanas'ev and Stesmans, 2000), and MgO's barriers on GaN are 2.3 eV for holes and 0.1 for electrons, against a measured 1.2 and 2.8 (Supardan and colleagues, 2019)."], "against_photoemission": "This very pair wasn't compared. In the check's Ta₂O₅ on GaN, the insulator's conduction edge over the channel's valence edge is 0.78 eV above one group's measured value, and the barrier for holes is 0.44 eV above one group's measured value. Nitrogen moves the valence edge, and this design may miss by another amount.", "quench_ps": 13.8, "partly_crystallised": false, "strongest_bragg_peak_of_the_cations": 0.282, "barriers_ev": {"electrons": 1.004, "holes": 0.088}, "r2scan_gap_at_one_k_point_ev": 1.701, "largest_force_left_ev_angstrom": 0.28, "structure_from_learned_potential": {"lattice_angstrom": [[9.567, 5.524, 0.0], [-9.567, 5.524, 0.0], [0.0, 0.0, 45.555]], "sites_fractional": [["Ga", 0.9973, 0.4938, 0.6143], ["Ga", 0.1618, 0.8308, 0.6146], ["Ga", 0.9932, 0.9969, 0.613], ["Ga", 0.1596, 0.3239, 0.6161], ["Ga", 0.3301, 0.661, 0.6142], ["Ga", 0.323, 0.1574, 0.6145], ["Ga", 0.4969, 0.4932, 0.6176], ["Ga", 0.6626, 0.8334, 0.6158], ["Ga", 0.4952, 0.9969, 0.6153], ["Ga", 0.6665, 0.3307, 0.6146], ["Ga", 0.8354, 0.6662, 0.6156], ["Ga", 0.8276, 0.161, 0.6163], ["N", 0.1633, 0.6627, 0.6018], ["N", 0.3291, 0.9952, 0.6012], ["N", 0.1623, 0.163, 0.6002], ["N", 0.3293, 0.493, 0.603], ["N", 0.495, 0.8289, 0.6014], ["N", 0.4953, 0.3263, 0.6027], ["N", 0.6648, 0.6644, 0.6037], ["N", 0.8262, 0.997, 0.6009], ["N", 0.6625, 0.1622, 0.6014], ["N", 0.8324, 0.499, 0.6015], ["N", 0.9979, 0.8319, 0.6008], ["N", 0.9953, 0.3257, 0.6016], ["Ga", 0.1663, 0.6662, 0.5586], ["Ga", 0.3332, 0.9996, 0.5585], ["Ga", 0.1665, 0.1668, 0.5581], ["Ga", 0.3329, 0.4986, 0.5592], ["Ga", 0.4998, 0.8331, 0.5586], ["Ga", 0.4994, 0.3326, 0.5592], ["Ga", 0.6664, 0.6665, 0.5596], ["Ga", 0.8321, 1.0, 0.5584], ["Ga", 0.6664, 0.166, 0.5587], ["Ga", 0.8333, 0.5002, 0.5585], ["Ga", 0.9999, 0.8331, 0.5582], ["Ga", 0.9994, 0.3316, 0.5587], ["N", 0.0, 0.5, 0.5448], ["N", 0.1667, 0.8333, 0.5448], ["N", 0.0, 0.0, 0.5448], ["N", 0.1667, 0.3333, 0.5448], ["N", 0.3333, 0.6667, 0.5448], ["N", 0.3333, 0.1667, 0.5448], ["N", 0.5, 0.5, 0.5448], ["N", 0.6667, 0.8333, 0.5448], ["N", 0.5, 0.0, 0.5448], ["N", 0.6667, 0.3333, 0.5448], ["N", 0.8333, 0.6667, 0.5448], ["N", 0.8333, 0.1667, 0.5448], ["Ga", 0.0, 0.5, 0.5019], ["Ga", 0.1667, 0.8333, 0.5019], ["Ga", 0.0, 0.0, 0.5019], ["Ga", 0.1667, 0.3333, 0.5019], ["Ga", 0.3333, 0.6667, 0.5019], ["Ga", 0.3333, 0.1667, 0.5019], ["Ga", 0.5, 0.5, 0.5019], ["Ga", 0.6667, 0.8333, 0.5019], ["Ga", 0.5, 0.0, 0.5019], ["Ga", 0.6667, 0.3333, 0.5019], ["Ga", 0.8333, 0.6667, 0.5019], ["Ga", 0.8333, 0.1667, 0.5019], ["N", 0.1667, 0.6667, 0.4878], ["N", 0.3333, 1.0, 0.4878], ["N", 0.1667, 0.1667, 0.4878], ["N", 0.3333, 0.5, 0.4878], ["N", 0.5, 0.8333, 0.4878], ["N", 0.5, 0.3333, 0.4878], ["N", 0.6667, 0.6667, 0.4878], ["N", 0.8333, 1.0, 0.4878], ["N", 0.6667, 0.1667, 0.4878], ["N", 0.8333, 0.5, 0.4878], ["N", 0.0, 0.8333, 0.4878], ["N", 1.0, 0.3333, 0.4878], ["Ga", 0.1667, 0.6667, 0.4449], ["Ga", 0.3333, 1.0, 0.4449], ["Ga", 0.1667, 0.1667, 0.4449], ["Ga", 0.3333, 0.5, 0.4449], ["Ga", 0.5, 0.8333, 0.4449], ["Ga", 0.5, 0.3333, 0.4449], ["Ga", 0.6667, 0.6667, 0.4449], ["Ga", 0.8333, 1.0, 0.4449], ["Ga", 0.6667, 0.1667, 0.4449], ["Ga", 0.8333, 0.5, 0.4449], ["Ga", 0.0, 0.8333, 0.4449], ["Ga", 1.0, 0.3333, 0.4449], ["N", 0.0, 0.5, 0.4308], ["N", 0.1667, 0.8333, 0.4308], ["N", 0.0, 0.0, 0.4308], ["N", 0.1667, 0.3333, 0.4308], ["N", 0.3333, 0.6667, 0.4308], ["N", 0.3333, 0.1667, 0.4308], ["N", 0.5, 0.5, 0.4308], ["N", 0.6667, 0.8333, 0.4308], ["N", 0.5, 0.0, 0.4308], ["N", 0.6667, 0.3333, 0.4308], ["N", 0.8333, 0.6667, 0.4308], ["N", 0.8333, 0.1667, 0.4308], ["Ga", 0.0, 0.5, 0.3879], ["Ga", 0.1667, 0.8333, 0.3879], ["Ga", 0.0, 0.0, 0.3879], ["Ga", 0.1667, 0.3333, 0.3879], ["Ga", 0.3333, 0.6667, 0.3879], ["Ga", 0.3333, 0.1667, 0.3879], ["Ga", 0.5, 0.5, 0.3879], ["Ga", 0.6667, 0.8333, 0.3879], ["Ga", 0.5, 0.0, 0.3879], ["Ga", 0.6667, 0.3333, 0.3879], ["Ga", 0.8333, 0.6667, 0.3879], ["Ga", 0.8333, 0.1667, 0.3879], ["N", 0.1667, 0.6667, 0.3738], ["N", 0.3333, 1.0, 0.3738], ["N", 0.1667, 0.1667, 0.3738], ["N", 0.3333, 0.5, 0.3738], ["N", 0.5, 0.8333, 0.3738], ["N", 0.5, 0.3333, 0.3738], ["N", 0.6667, 0.6667, 0.3738], ["N", 0.8333, 1.0, 0.3738], ["N", 0.6667, 0.1667, 0.3738], ["N", 0.8333, 0.5, 0.3738], ["N", 0.0, 0.8333, 0.3738], ["N", 1.0, 0.3333, 0.3738], ["H", 0.3333, 1.0, 0.3514], ["H", 0.1667, 0.1667, 0.3514], ["H", 0.3333, 0.5, 0.3514], ["H", 0.5, 0.8333, 0.3514], ["H", 0.6667, 0.6667, 0.3514], ["H", 0.6667, 0.1667, 0.3514], ["H", 0.8333, 0.5, 0.3514], ["H", 0.0, 0.8333, 0.3514], ["H", 1.0, 0.3333, 0.3514], ["Ga", 0.0035, 0.5053, 0.0013], ["Ga", 0.1716, 0.8366, 0.001], ["Ga", 0.0009, 0.9994, 0.0004], ["Ga", 0.1676, 0.334, 0.0007], ["Ga", 0.3371, 0.6707, 0.9982], ["Ga", 0.336, 0.1699, 0.9973], ["Ga", 0.5003, 0.5006, 0.9983], ["Ga", 0.6707, 0.8364, 0.9988], ["Ga", 0.5014, 0.0026, 0.0014], ["Ga", 0.6689, 0.3385, 0.0007], ["Ga", 0.8365, 0.6677, 0.0016], ["Ga", 0.8315, 0.1665, 0.0016], ["N", 0.1722, 0.6691, 0.0147], ["N", 0.3354, 0.0048, 0.0143], ["N", 0.1684, 0.1673, 0.0131], ["N", 0.3346, 0.5024, 0.0128], ["N", 0.5049, 0.8367, 0.0137], ["N", 0.4992, 0.3364, 0.014], ["N", 0.6673, 0.6672, 0.0133], ["N", 0.8343, 0.001, 0.0142], ["N", 0.6667, 0.1696, 0.0145], ["N", 0.8361, 0.5021, 0.0152], ["N", 0.0032, 0.834, 0.0147], ["N", 0.0013, 0.335, 0.0143], ["Ga", 0.168, 0.667, 0.0571], ["Ga", 0.3336, 0.0013, 0.0569], ["Ga", 0.1676, 0.1666, 0.0565], ["Ga", 0.3341, 0.5009, 0.0564], ["Ga", 0.5008, 0.8336, 0.0567], ["Ga", 0.4993, 0.3337, 0.0565], ["Ga", 0.6662, 0.6664, 0.0565], ["Ga", 0.8331, 0.9996, 0.057], ["Ga", 0.6665, 0.1672, 0.0573], ["Ga", 0.8336, 0.5, 0.0576], ["Ga", 0.0006, 0.8333, 0.0573], ["Ga", 0.0004, 0.3338, 0.0572], ["N", 0.0, 0.5, 0.0711], ["N", 0.1667, 0.8333, 0.0711], ["N", 0.0, 0.0, 0.0711], ["N", 0.1667, 0.3333, 0.0711], ["N", 0.3333, 0.6667, 0.0711], ["N", 0.3333, 0.1667, 0.0711], ["N", 0.5, 0.5, 0.0711], ["N", 0.6667, 0.8333, 0.0711], ["N", 0.5, 0.0, 0.0711], ["N", 0.6667, 0.3333, 0.0711], ["N", 0.8333, 0.6667, 0.0711], ["N", 0.8333, 0.1667, 0.0711], ["Ga", 0.0, 0.5, 0.114], ["Ga", 0.1667, 0.8333, 0.114], ["Ga", 0.0, 0.0, 0.114], ["Ga", 0.1667, 0.3333, 0.114], ["Ga", 0.3333, 0.6667, 0.114], ["Ga", 0.3333, 0.1667, 0.114], ["Ga", 0.5, 0.5, 0.114], ["Ga", 0.6667, 0.8333, 0.114], ["Ga", 0.5, 0.0, 0.114], ["Ga", 0.6667, 0.3333, 0.114], ["Ga", 0.8333, 0.6667, 0.114], ["Ga", 0.8333, 0.1667, 0.114], ["N", 0.1667, 0.6667, 0.1281], ["N", 0.3333, 1.0, 0.1281], ["N", 0.1667, 0.1667, 0.1281], ["N", 0.3333, 0.5, 0.1281], ["N", 0.5, 0.8333, 0.1281], ["N", 0.5, 0.3333, 0.1281], ["N", 0.6667, 0.6667, 0.1281], ["N", 0.8333, 1.0, 0.1281], ["N", 0.6667, 0.1667, 0.1281], ["N", 0.8333, 0.5, 0.1281], ["N", 0.0, 0.8333, 0.1281], ["N", 1.0, 0.3333, 0.1281], ["Ga", 0.1667, 0.6667, 0.171], ["Ga", 0.3333, 1.0, 0.171], ["Ga", 0.1667, 0.1667, 0.171], ["Ga", 0.3333, 0.5, 0.171], ["Ga", 0.5, 0.8333, 0.171], ["Ga", 0.5, 0.3333, 0.171], ["Ga", 0.6667, 0.6667, 0.171], ["Ga", 0.8333, 1.0, 0.171], ["Ga", 0.6667, 0.1667, 0.171], ["Ga", 0.8333, 0.5, 0.171], ["Ga", 0.0, 0.8333, 0.171], ["Ga", 1.0, 0.3333, 0.171], ["N", 0.0, 0.5, 0.1851], ["N", 0.1667, 0.8333, 0.1851], ["N", 0.0, 0.0, 0.1851], ["N", 0.1667, 0.3333, 0.1851], ["N", 0.3333, 0.6667, 0.1851], ["N", 0.3333, 0.1667, 0.1851], ["N", 0.5, 0.5, 0.1851], ["N", 0.6667, 0.8333, 0.1851], ["N", 0.5, 0.0, 0.1851], ["N", 0.6667, 0.3333, 0.1851], ["N", 0.8333, 0.6667, 0.1851], ["N", 0.8333, 0.1667, 0.1851], ["Ga", 0.0, 0.5, 0.228], ["Ga", 0.1667, 0.8333, 0.228], ["Ga", 0.0, 0.0, 0.228], ["Ga", 0.1667, 0.3333, 0.228], ["Ga", 0.3333, 0.6667, 0.228], ["Ga", 0.3333, 0.1667, 0.228], ["Ga", 0.5, 0.5, 0.228], ["Ga", 0.6667, 0.8333, 0.228], ["Ga", 0.5, 0.0, 0.228], ["Ga", 0.6667, 0.3333, 0.228], ["Ga", 0.8333, 0.6667, 0.228], ["Ga", 0.8333, 0.1667, 0.228], ["N", 0.1667, 0.6667, 0.2421], ["N", 0.3333, 1.0, 0.2421], ["N", 0.1667, 0.1667, 0.2421], ["N", 0.3333, 0.5, 0.2421], ["N", 0.5, 0.8333, 0.2421], ["N", 0.5, 0.3333, 0.2421], ["N", 0.6667, 0.6667, 0.2421], ["N", 0.8333, 1.0, 0.2421], ["N", 0.6667, 0.1667, 0.2421], ["N", 0.8333, 0.5, 0.2421], ["N", 0.0, 0.8333, 0.2421], ["N", 1.0, 0.3333, 0.2421], ["H", 0.3333, 1.0, 0.2645], ["H", 0.1667, 0.1667, 0.2645], ["H", 0.3333, 0.5, 0.2645], ["H", 0.5, 0.8333, 0.2645], ["H", 0.6667, 0.6667, 0.2645], ["H", 0.6667, 0.1667, 0.2645], ["H", 0.8333, 0.5, 0.2645], ["H", 0.0, 0.8333, 0.2645], ["H", 1.0, 0.3333, 0.2645], ["O", 0.8354, 0.5041, 0.9126], ["O", 0.6729, 0.2052, 0.9059], ["O", 0.4911, 0.0118, 0.9596], ["N", 0.6589, 0.3517, 0.9599], ["O", 0.5012, 0.8352, 0.9098], ["O", 0.0346, 0.6623, 0.8081], ["O", 0.4988, 0.5139, 0.9564], ["Ta", 0.9072, 0.9211, 0.7256], ["La", 0.9446, 0.2519, 0.7557], ["O", 0.6894, 0.3379, 0.6551], ["Ta", 0.4415, 0.3383, 0.8357], ["O", 0.986, 0.0119, 0.6525], ["Ta", 0.5708, 0.1353, 0.7433], ["O", 0.1292, 0.9767, 0.8727], ["O", 0.0438, 0.1503, 0.8434], ["N", 0.5939, 0.4594, 0.7222], ["O", 0.8981, 0.9279, 0.7648], ["N", 0.8419, 0.7205, 0.7157], ["O", 0.9619, 0.3322, 0.7074], ["O", 0.5209, 0.9591, 0.7601], ["O", 0.8062, 0.0661, 0.7946], ["Ta", 0.3222, 0.8079, 0.6762], ["O", 0.4247, 0.1624, 0.7338], ["Ta", 0.8936, 0.1765, 0.8271], ["N", 0.3565, 0.182, 0.9559], ["O", 0.1494, 0.3307, 0.9586], ["N", 0.6703, 0.1684, 0.7063], ["Ta", 0.3494, 0.8431, 0.9355], ["Ta", 0.1313, 0.1274, 0.6781], ["O", 0.7409, 0.9154, 0.7114], ["Ta", 0.7736, 0.5446, 0.7384], ["N", 0.7761, 0.2205, 0.8501], ["O", 0.0794, 0.8078, 0.752], ["O", 0.1434, 0.2896, 0.6567], ["O", 0.3236, 0.6603, 0.6566], ["O", 0.4185, 0.6069, 0.7215], ["N", 0.3768, 0.7076, 0.9574], ["Ta", 0.5125, 0.1846, 0.9384], ["O", 0.3223, 0.9173, 0.85], ["La", 0.7317, 0.8038, 0.8063], ["La", 0.2992, 0.3145, 0.9208], ["N", 0.4792, 0.9776, 0.6571], ["N", 0.1824, 0.8184, 0.9597], ["O", 0.9709, 0.3388, 0.8035], ["N", 0.0039, 0.5066, 0.9591], ["O", 0.3822, 0.2746, 0.7984], ["O", 0.1635, 0.8208, 0.6559], ["O", 0.5198, 0.7635, 0.8457], ["Ta", 0.8502, 0.8387, 0.9334], ["O", 0.0701, 0.9267, 0.6981], ["O", 0.1734, 0.3731, 0.7469], ["Ta", 0.0338, 0.6777, 0.9371], ["O", 0.6923, 0.2815, 0.7667], ["O", 0.5619, 0.7283, 0.7703], ["O", 0.4918, 0.1937, 0.8473], ["Ta", 0.091, 0.6719, 0.7697], ["O", 0.8375, 0.1804, 0.9609], ["La", 0.3764, 0.3656, 0.7525], ["Ta", 0.6364, 0.9924, 0.6819], ["O", 0.8699, 0.5162, 0.6998], ["O", 0.2858, 0.2807, 0.7024], ["O", 0.8466, 0.6647, 0.9598], ["O", 0.7957, 0.1567, 0.6576], ["Ta", 0.9886, 0.3361, 0.9443], ["N", 0.6803, 0.6703, 0.9153], ["O", 0.1801, 0.7123, 0.9098], ["Ta", 0.9966, 0.728, 0.6879], ["O", 0.9039, 0.8185, 0.8412], ["O", 0.155, 0.7009, 0.7017], ["O", 0.2717, 0.6868, 0.7638], ["N", 0.3953, 0.0239, 0.9065], ["O", 0.3178, 0.2438, 0.8714], ["Ta", 0.5113, 0.6768, 0.9299], ["O", 0.7542, 0.5933, 0.7763], ["O", 0.8903, 0.4995, 0.858], ["O", 0.6867, 0.8252, 0.9579], ["La", 0.1977, 0.4505, 0.6972], ["N", 0.4678, 0.8574, 0.706], ["Ta", 0.9553, 0.9759, 0.8639], ["La", 0.5812, 0.9894, 0.8688], ["O", 0.2123, 0.6109, 0.8538], ["O", 0.3574, 0.4594, 0.8359], ["La", 0.7992, 0.4389, 0.8118], ["O", 0.8882, 0.9726, 0.9028], ["Ta", 0.8419, 0.3435, 0.6798], ["Ta", 0.4493, 0.764, 0.747], ["O", 0.7852, 0.9741, 0.8487], ["O", 0.9762, 0.9651, 0.961], ["La", 0.0837, 0.7261, 0.8589], ["O", 0.6225, 0.4811, 0.8319], ["N", 0.9843, 0.3359, 0.9029], ["O", 0.5029, 0.4815, 0.6577], ["O", 0.8769, 0.689, 0.6557], ["La", 0.6146, 0.6595, 0.69], ["Ta", 0.6809, 0.5001, 0.932], ["Ta", 0.8312, 0.3432, 0.8853], ["O", 0.9367, 0.5063, 0.7556], ["La", 0.4875, 0.2745, 0.6844], ["O", 0.5319, 0.3493, 0.9115], ["Ta", 0.3677, 0.5997, 0.8603], ["Ta", 0.3325, 0.0665, 0.8714], ["N", 0.3837, 0.5483, 0.9008], ["O", 0.9745, 0.7856, 0.913], ["O", 0.0163, 0.1144, 0.713], ["O", 0.6553, 0.8567, 0.6563], ["O", 0.9904, 0.4572, 0.6544], ["O", 0.2842, 0.1301, 0.6553]]}, "structure_after_r2scan": {"lattice_angstrom": [[9.567, 5.524, 0.0], [-9.567, 5.524, 0.0], [0.0, 0.0, 45.555]], "sites_fractional": [["Ga", 0.9993, 0.4958, 0.6157], ["Ga", 0.1639, 0.8342, 0.6159], ["Ga", 0.9962, 0.9991, 0.6126], ["Ga", 0.1634, 0.3274, 0.6152], ["Ga", 0.3333, 0.6638, 0.6146], ["Ga", 0.3282, 0.1614, 0.6142], ["Ga", 0.5, 0.4957, 0.6178], ["Ga", 0.6657, 0.838, 0.6162], ["Ga", 0.497, 0.9987, 0.6156], ["Ga", 0.6693, 0.3341, 0.6155], ["Ga", 0.8399, 0.6693, 0.6168], ["Ga", 0.8302, 0.1651, 0.6173], ["N", 0.1652, 0.6651, 0.6026], ["N", 0.3307, 0.9967, 0.6011], ["N", 0.166, 0.1655, 0.5999], ["N", 0.3329, 0.4966, 0.6026], ["N", 0.4974, 0.8313, 0.6012], ["N", 0.4994, 0.3299, 0.6023], ["N", 0.669, 0.6682, 0.6042], ["N", 0.8295, 0.0016, 0.6011], ["N", 0.6651, 0.1654, 0.6019], ["N", 0.8355, 0.5017, 0.6019], ["N", 0.0006, 0.8335, 0.6008], ["N", 0.9974, 0.3287, 0.6019], ["Ga", 0.1663, 0.6666, 0.5592], ["Ga", 0.3331, 0.9994, 0.5587], ["Ga", 0.1669, 0.167, 0.558], ["Ga", 0.3335, 0.4993, 0.5593], ["Ga", 0.5, 0.8334, 0.5588], ["Ga", 0.5001, 0.3331, 0.5592], ["Ga", 0.6672, 0.6671, 0.5601], ["Ga", 0.8322, 0.0007, 0.5587], ["Ga", 0.6667, 0.1664, 0.5592], ["Ga", 0.8338, 0.5005, 0.559], ["Ga", 0.0003, 0.833, 0.5585], ["Ga", 0.9992, 0.332, 0.5591], ["N", 0.0, 0.5, 0.5448], ["N", 0.1667, 0.8333, 0.5448], ["N", 0.0, 0.0, 0.5448], ["N", 0.1667, 0.3333, 0.5448], ["N", 0.3333, 0.6667, 0.5448], ["N", 0.3333, 0.1667, 0.5448], ["N", 0.5, 0.5, 0.5448], ["N", 0.6667, 0.8333, 0.5448], ["N", 0.5, 0.0, 0.5448], ["N", 0.6667, 0.3333, 0.5448], ["N", 0.8333, 0.6667, 0.5448], ["N", 0.8333, 0.1667, 0.5448], ["Ga", 0.0, 0.5, 0.5019], ["Ga", 0.1667, 0.8333, 0.5019], ["Ga", 0.0, 0.0, 0.5019], ["Ga", 0.1667, 0.3333, 0.5019], ["Ga", 0.3333, 0.6667, 0.5019], ["Ga", 0.3333, 0.1667, 0.5019], ["Ga", 0.5, 0.5, 0.5019], ["Ga", 0.6667, 0.8333, 0.5019], ["Ga", 0.5, 0.0, 0.5019], ["Ga", 0.6667, 0.3333, 0.5019], ["Ga", 0.8333, 0.6667, 0.5019], ["Ga", 0.8333, 0.1667, 0.5019], ["N", 0.1667, 0.6667, 0.4878], ["N", 0.3333, 1.0, 0.4878], ["N", 0.1667, 0.1667, 0.4878], ["N", 0.3333, 0.5, 0.4878], ["N", 0.5, 0.8333, 0.4878], ["N", 0.5, 0.3333, 0.4878], ["N", 0.6667, 0.6667, 0.4878], ["N", 0.8333, 1.0, 0.4878], ["N", 0.6667, 0.1667, 0.4878], ["N", 0.8333, 0.5, 0.4878], ["N", 0.0, 0.8333, 0.4878], ["N", 1.0, 0.3333, 0.4878], ["Ga", 0.1667, 0.6667, 0.4449], ["Ga", 0.3333, 1.0, 0.4449], ["Ga", 0.1667, 0.1667, 0.4449], ["Ga", 0.3333, 0.5, 0.4449], ["Ga", 0.5, 0.8333, 0.4449], ["Ga", 0.5, 0.3333, 0.4449], ["Ga", 0.6667, 0.6667, 0.4449], ["Ga", 0.8333, 1.0, 0.4449], ["Ga", 0.6667, 0.1667, 0.4449], ["Ga", 0.8333, 0.5, 0.4449], ["Ga", 0.0, 0.8333, 0.4449], ["Ga", 1.0, 0.3333, 0.4449], ["N", 0.0, 0.5, 0.4308], ["N", 0.1667, 0.8333, 0.4308], ["N", 0.0, 0.0, 0.4308], ["N", 0.1667, 0.3333, 0.4308], ["N", 0.3333, 0.6667, 0.4308], ["N", 0.3333, 0.1667, 0.4308], ["N", 0.5, 0.5, 0.4308], ["N", 0.6667, 0.8333, 0.4308], ["N", 0.5, 0.0, 0.4308], ["N", 0.6667, 0.3333, 0.4308], ["N", 0.8333, 0.6667, 0.4308], ["N", 0.8333, 0.1667, 0.4308], ["Ga", 0.0, 0.5, 0.3879], ["Ga", 0.1667, 0.8333, 0.3879], ["Ga", 0.0, 0.0, 0.3879], ["Ga", 0.1667, 0.3333, 0.3879], ["Ga", 0.3333, 0.6667, 0.3879], ["Ga", 0.3333, 0.1667, 0.3879], ["Ga", 0.5, 0.5, 0.3879], ["Ga", 0.6667, 0.8333, 0.3879], ["Ga", 0.5, 0.0, 0.3879], ["Ga", 0.6667, 0.3333, 0.3879], ["Ga", 0.8333, 0.6667, 0.3879], ["Ga", 0.8333, 0.1667, 0.3879], ["N", 0.1667, 0.6667, 0.3738], ["N", 0.3333, 1.0, 0.3738], ["N", 0.1667, 0.1667, 0.3738], ["N", 0.3333, 0.5, 0.3738], ["N", 0.5, 0.8333, 0.3738], ["N", 0.5, 0.3333, 0.3738], ["N", 0.6667, 0.6667, 0.3738], ["N", 0.8333, 1.0, 0.3738], ["N", 0.6667, 0.1667, 0.3738], ["N", 0.8333, 0.5, 0.3738], ["N", 0.0, 0.8333, 0.3738], ["N", 1.0, 0.3333, 0.3738], ["H", 0.3333, 1.0, 0.3514], ["H", 0.1667, 0.1667, 0.3514], ["H", 0.3333, 0.5, 0.3514], ["H", 0.5, 0.8333, 0.3514], ["H", 0.6667, 0.6667, 0.3514], ["H", 0.6667, 0.1667, 0.3514], ["H", 0.8333, 0.5, 0.3514], ["H", 0.0, 0.8333, 0.3514], ["H", 1.0, 0.3333, 0.3514], ["Ga", 0.0028, 0.5049, 0.0013], ["Ga", 0.1704, 0.8354, 0.0008], ["Ga", 0.0004, 0.999, 0.0008], ["Ga", 0.1672, 0.3339, 0.0007], ["Ga", 0.337, 0.6708, 0.9984], ["Ga", 0.3358, 0.17, 0.9976], ["Ga", 0.5004, 0.501, 0.9985], ["Ga", 0.6706, 0.8361, 0.9988], ["Ga", 0.5006, 0.0023, 0.0014], ["Ga", 0.6676, 0.3382, 0.0004], ["Ga", 0.8357, 0.667, 0.0014], ["Ga", 0.8309, 0.1662, 0.0017], ["N", 0.172, 0.6688, 0.0148], ["N", 0.3345, 0.0039, 0.0143], ["N", 0.1679, 0.1674, 0.0132], ["N", 0.3345, 0.5021, 0.0129], ["N", 0.5052, 0.8373, 0.0138], ["N", 0.4989, 0.3368, 0.0142], ["N", 0.6674, 0.6675, 0.0134], ["N", 0.8341, 0.001, 0.0144], ["N", 0.6661, 0.1695, 0.0145], ["N", 0.8353, 0.5018, 0.0151], ["N", 0.0025, 0.8332, 0.0147], ["N", 0.0011, 0.3348, 0.0144], ["Ga", 0.168, 0.6671, 0.057], ["Ga", 0.3333, 0.0011, 0.0569], ["Ga", 0.1676, 0.1668, 0.0565], ["Ga", 0.334, 0.5008, 0.0563], ["Ga", 0.5009, 0.8338, 0.0566], ["Ga", 0.4993, 0.3338, 0.0566], ["Ga", 0.6663, 0.6665, 0.0565], ["Ga", 0.833, 0.9996, 0.057], ["Ga", 0.6663, 0.1672, 0.0572], ["Ga", 0.8334, 0.5001, 0.0574], ["Ga", 0.0005, 0.8331, 0.0572], ["Ga", 0.0004, 0.3338, 0.0572], ["N", 0.0, 0.5, 0.0711], ["N", 0.1667, 0.8333, 0.0711], ["N", 0.0, 0.0, 0.0711], ["N", 0.1667, 0.3333, 0.0711], ["N", 0.3333, 0.6667, 0.0711], ["N", 0.3333, 0.1667, 0.0711], ["N", 0.5, 0.5, 0.0711], ["N", 0.6667, 0.8333, 0.0711], ["N", 0.5, 0.0, 0.0711], ["N", 0.6667, 0.3333, 0.0711], ["N", 0.8333, 0.6667, 0.0711], ["N", 0.8333, 0.1667, 0.0711], ["Ga", 0.0, 0.5, 0.114], ["Ga", 0.1667, 0.8333, 0.114], ["Ga", 0.0, 0.0, 0.114], ["Ga", 0.1667, 0.3333, 0.114], ["Ga", 0.3333, 0.6667, 0.114], ["Ga", 0.3333, 0.1667, 0.114], ["Ga", 0.5, 0.5, 0.114], ["Ga", 0.6667, 0.8333, 0.114], ["Ga", 0.5, 0.0, 0.114], ["Ga", 0.6667, 0.3333, 0.114], ["Ga", 0.8333, 0.6667, 0.114], ["Ga", 0.8333, 0.1667, 0.114], ["N", 0.1667, 0.6667, 0.1281], ["N", 0.3333, 1.0, 0.1281], ["N", 0.1667, 0.1667, 0.1281], ["N", 0.3333, 0.5, 0.1281], ["N", 0.5, 0.8333, 0.1281], ["N", 0.5, 0.3333, 0.1281], ["N", 0.6667, 0.6667, 0.1281], ["N", 0.8333, 1.0, 0.1281], ["N", 0.6667, 0.1667, 0.1281], ["N", 0.8333, 0.5, 0.1281], ["N", 0.0, 0.8333, 0.1281], ["N", 1.0, 0.3333, 0.1281], ["Ga", 0.1667, 0.6667, 0.171], ["Ga", 0.3333, 1.0, 0.171], ["Ga", 0.1667, 0.1667, 0.171], ["Ga", 0.3333, 0.5, 0.171], ["Ga", 0.5, 0.8333, 0.171], ["Ga", 0.5, 0.3333, 0.171], ["Ga", 0.6667, 0.6667, 0.171], ["Ga", 0.8333, 1.0, 0.171], ["Ga", 0.6667, 0.1667, 0.171], ["Ga", 0.8333, 0.5, 0.171], ["Ga", 0.0, 0.8333, 0.171], ["Ga", 1.0, 0.3333, 0.171], ["N", 0.0, 0.5, 0.1851], ["N", 0.1667, 0.8333, 0.1851], ["N", 0.0, 0.0, 0.1851], ["N", 0.1667, 0.3333, 0.1851], ["N", 0.3333, 0.6667, 0.1851], ["N", 0.3333, 0.1667, 0.1851], ["N", 0.5, 0.5, 0.1851], ["N", 0.6667, 0.8333, 0.1851], ["N", 0.5, 0.0, 0.1851], ["N", 0.6667, 0.3333, 0.1851], ["N", 0.8333, 0.6667, 0.1851], ["N", 0.8333, 0.1667, 0.1851], ["Ga", 0.0, 0.5, 0.228], ["Ga", 0.1667, 0.8333, 0.228], ["Ga", 0.0, 0.0, 0.228], ["Ga", 0.1667, 0.3333, 0.228], ["Ga", 0.3333, 0.6667, 0.228], ["Ga", 0.3333, 0.1667, 0.228], ["Ga", 0.5, 0.5, 0.228], ["Ga", 0.6667, 0.8333, 0.228], ["Ga", 0.5, 0.0, 0.228], ["Ga", 0.6667, 0.3333, 0.228], ["Ga", 0.8333, 0.6667, 0.228], ["Ga", 0.8333, 0.1667, 0.228], ["N", 0.1667, 0.6667, 0.2421], ["N", 0.3333, 1.0, 0.2421], ["N", 0.1667, 0.1667, 0.2421], ["N", 0.3333, 0.5, 0.2421], ["N", 0.5, 0.8333, 0.2421], ["N", 0.5, 0.3333, 0.2421], ["N", 0.6667, 0.6667, 0.2421], ["N", 0.8333, 1.0, 0.2421], ["N", 0.6667, 0.1667, 0.2421], ["N", 0.8333, 0.5, 0.2421], ["N", 0.0, 0.8333, 0.2421], ["N", 1.0, 0.3333, 0.2421], ["H", 0.3333, 1.0, 0.2645], ["H", 0.1667, 0.1667, 0.2645], ["H", 0.3333, 0.5, 0.2645], ["H", 0.5, 0.8333, 0.2645], ["H", 0.6667, 0.6667, 0.2645], ["H", 0.6667, 0.1667, 0.2645], ["H", 0.8333, 0.5, 0.2645], ["H", 0.0, 0.8333, 0.2645], ["H", 1.0, 0.3333, 0.2645], ["O", 0.8336, 0.5026, 0.912], ["O", 0.6719, 0.2064, 0.9055], ["O", 0.4876, 0.0117, 0.9598], ["N", 0.6583, 0.3503, 0.9597], ["O", 0.4976, 0.8319, 0.91], ["O", 0.0327, 0.6638, 0.8048], ["O", 0.5011, 0.5142, 0.9567], ["Ta", 0.9115, 0.9441, 0.7204], ["La", 0.9403, 0.2252, 0.755], ["O", 0.6939, 0.3479, 0.6558], ["Ta", 0.438, 0.3328, 0.8361], ["O", 0.9958, 0.0107, 0.6518], ["Ta", 0.5601, 0.1165, 0.7444], ["O", 0.1238, 0.9637, 0.8709], ["O", 0.0333, 0.1328, 0.8423], ["N", 0.5986, 0.4722, 0.7231], ["O", 0.9414, 0.9936, 0.7581], ["N", 0.8313, 0.7389, 0.714], ["O", 0.9614, 0.3489, 0.7107], ["O", 0.4827, 0.9374, 0.763], ["O", 0.7823, 0.0291, 0.7968], ["Ta", 0.327, 0.8111, 0.6763], ["O", 0.431, 0.1694, 0.7364], ["Ta", 0.8798, 0.1538, 0.8266], ["N", 0.3546, 0.1807, 0.9563], ["O", 0.1479, 0.33, 0.9588], ["N", 0.6722, 0.1769, 0.7072], ["Ta", 0.3471, 0.8418, 0.9357], ["Ta", 0.1433, 0.1375, 0.6762], ["O", 0.7354, 0.9346, 0.7114], ["Ta", 0.7783, 0.5708, 0.7388], ["N", 0.7735, 0.2127, 0.8499], ["O", 0.033, 0.75, 0.7426], ["O", 0.1557, 0.2985, 0.6553], ["O", 0.3331, 0.6651, 0.6567], ["O", 0.4119, 0.6087, 0.7197], ["N", 0.3767, 0.7071, 0.9577], ["Ta", 0.5103, 0.1846, 0.9383], ["O", 0.3245, 0.9113, 0.8504], ["La", 0.6954, 0.7687, 0.8118], ["La", 0.2943, 0.3093, 0.9212], ["N", 0.4806, 0.9827, 0.6571], ["N", 0.1791, 0.8148, 0.9596], ["O", 0.9608, 0.313, 0.8022], ["N", 0.0014, 0.505, 0.9593], ["O", 0.3816, 0.2713, 0.7987], ["O", 0.1709, 0.8319, 0.6572], ["O", 0.5124, 0.7536, 0.8462], ["Ta", 0.852, 0.8393, 0.9338], ["O", 0.0786, 0.9413, 0.6994], ["O", 0.1711, 0.362, 0.7471], ["Ta", 0.0328, 0.6739, 0.936], ["O", 0.6762, 0.2321, 0.7724], ["O", 0.5392, 0.7147, 0.7717], ["O", 0.4903, 0.1903, 0.8476], ["Ta", 0.067, 0.6404, 0.7667], ["O", 0.8359, 0.1802, 0.9612], ["La", 0.3803, 0.371, 0.7539], ["Ta", 0.6402, 0.0057, 0.6824], ["O", 0.8714, 0.5292, 0.7013], ["O", 0.2881, 0.2778, 0.703], ["O", 0.8445, 0.6625, 0.9597], ["O", 0.799, 0.1666, 0.6585], ["Ta", 0.9864, 0.3351, 0.9445], ["N", 0.6802, 0.6713, 0.9153], ["O", 0.1805, 0.7109, 0.9095], ["Ta", 0.0048, 0.7389, 0.6899], ["O", 0.8883, 0.7998, 0.8421], ["O", 0.157, 0.6946, 0.7001], ["O", 0.2469, 0.6573, 0.7608], ["N", 0.3918, 0.0236, 0.9068], ["O", 0.3115, 0.2352, 0.8714], ["Ta", 0.5096, 0.6759, 0.9299], ["O", 0.7469, 0.6047, 0.7774], ["O", 0.8857, 0.4929, 0.8564], ["O", 0.6871, 0.8247, 0.9581], ["La", 0.1924, 0.4469, 0.6979], ["N", 0.4678, 0.8699, 0.7074], ["Ta", 0.9471, 0.9623, 0.8639], ["La", 0.5757, 0.9895, 0.8688], ["O", 0.2013, 0.5981, 0.8545], ["O", 0.354, 0.4542, 0.837], ["La", 0.7842, 0.4184, 0.811], ["O", 0.8975, 0.9758, 0.9036], ["Ta", 0.843, 0.3538, 0.6821], ["Ta", 0.4327, 0.755, 0.7475], ["O", 0.7751, 0.9608, 0.8516], ["O", 0.9768, 0.9653, 0.9615], ["La", 0.0791, 0.7204, 0.8564], ["O", 0.6181, 0.4791, 0.8321], ["N", 0.9824, 0.3357, 0.9031], ["O", 0.5073, 0.4835, 0.6575], ["O", 0.8903, 0.6954, 0.6565], ["La", 0.6085, 0.6667, 0.6888], ["Ta", 0.6799, 0.5012, 0.9318], ["Ta", 0.8301, 0.3402, 0.8847], ["O", 0.8978, 0.478, 0.7589], ["La", 0.4955, 0.281, 0.6865], ["O", 0.5296, 0.3485, 0.9116], ["Ta", 0.3589, 0.5916, 0.8612], ["Ta", 0.3262, 0.0591, 0.8712], ["N", 0.3804, 0.5432, 0.9017], ["O", 0.9735, 0.7843, 0.9132], ["O", 0.0099, 0.135, 0.705], ["O", 0.6609, 0.8672, 0.6562], ["O", 0.992, 0.4589, 0.6557], ["O", 0.3, 0.1419, 0.6546]]}, "definitions": "The barrier for holes is the channel's valence edge less the insulator's, and that for electrons is the insulator's conduction edge less the channel's. By our own rule, the glass's valence edge passes over one filled level for every 20 anions, which in oxides usually puts it 0.2 to 0.7 eV under the highest, and with nitrogen can put it further. Its conduction edge passes over up to as many empty levels that are spread over fewer than ten atoms.", "run_times": ["r²SCAN and HSE06 on the channel's crystal (4 atoms): 11 s on 16 vCPUs (Intel Xeon).", "melt, quench and vibrations of the glass with PET-MAD, 6 runs (99 atoms): 1,516 to 1,708 s each on 4 vCPUs (AMD EPYC).", "r²SCAN relaxation of the glass in the DFT code, 6 runs (99 atoms): 224 to 492 s each on 16 vCPUs (AMD EPYC, Intel Xeon).", "levels of the glass in the DFT code, once with HSE06 and twice with dielectric-dependent PBE0, 6 runs (99 atoms): 242 to 679 s each on 16 vCPUs (AMD EPYC, Intel Xeon).", "melt and quench of the insulator on the channel with PET-MAD, 10 runs (275 atoms): 923 to 1,655 s each on 16 vCPUs (AMD EPYC, Intel Xeon).", "r²SCAN relaxation of the stack in the DFT code, 10 runs (365 atoms): 432 to 1,088 s each on 16 vCPUs (Intel Xeon)."]}